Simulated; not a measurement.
{"formula": "Fe2TiO4", "space_group": "Imma", "property": "magnetic order and moments", "units": {"net spin moment": "μB per formula unit", "spin moment of Fe": "μB"}, "notes": ["An atom's calculated moment is the spin within a sphere whose radius is about 0.4 of its shortest bond. That isn't what is measured: in an ionic crystal it leaves out part of the ion's spin, a tenth in one test. So no difference from a measured moment is worked out.", "A ground state's magnetic order is among collinear orders.", "A ground state's net spin moment is of the spins alone.", "A ground state's spin moment of Fe is of the spin within an atomic sphere.", "A hybrid's magnetic order is among a few collinear orders from r²SCAN's search.", "The starting structure is a guess, made by putting its elements into the structure of NiFe2O4 from the Materials Project, with 14 atoms in the primitive cell.", "The real crystal is a cubic inverse spinel, with Ti and Fe mixed on the octahedral sites. This is an ordered model of it, in Imma, whose a and b axes lie at 45° to the cube's.", "The ground states with a U are in r²SCAN+U (U = 2.5 eV on Fe and 1.4 eV on Ti) and PBE+U (U = 3.5 eV on Fe).", "Each ground state has the lowest of a few collinear magnetic orders, which needn't be the real crystal's.", "A method without structure_from relaxed the crystal itself. Its time sums all of its runs on this crystal, with any search of magnetic orders. A method with structure_from starts from that ground state, whose runs its time leaves out, and so does one with relaxed_again_from, which then relaxes the crystal by its own method. Runs on elements and free atoms, which many crystals share, are mostly left out too. Machines differ, so like runs' times can differ severalfold. K-points are counted before symmetry."], "notes_on_several_methods": [{"methods": ["LDA", "AM05", "BLYP", "PBE", "PBEsol", "revPBE", "RPBE", "BEEF-vdW", "optB86b-vdW", "optB88-vdW", "PBE+D3", "rev-vdW-DF2", "revPBE+D3", "rVV10", "vdW-DF-cx", "vdW-DF2", "vdW-DF3-opt2", "LAK", "r²SCAN"], "note": "The ground state's runs didn't search the filling of the open d or f shell, so a state of lower energy, perhaps with a gap, may have been missed."}], "calculated": {"the local density approximation": [{"method": "LDA", "program": "our DFT code", "qualified_as": {"magnetic order": "undecided"}, "values": {"magnetic order": "ferrimagnetic", "net spin moment": 0.56, "spin moment of Fe": 2.88}, "vCPU_hours": 8.1, "longest_run": "Our DFT code, LDA relaxation (28 atoms, 150 k-points, spin-polarised, 7 steps): 7.6 min on 16 vCPUs (Intel Xeon)"}], "GGAs": [{"method": "AM05", "program": "VASP 6.6.1", "values": {"magnetic order": "ferrimagnetic", "net spin moment": 0.27, "spin moment of Fe": 3.06}}, {"method": "BLYP", "program": "our DFT code", "values": {"magnetic order": "ferrimagnetic", "net spin moment": 0.07, "spin moment of Fe": 3.23}, "vCPU_hours": 6.2, "longest_run": "Our DFT code, BLYP relaxation (28 atoms, 108 k-points, spin-polarised, 7 steps): 9.3 min on 16 vCPUs (Intel Xeon)"}, {"method": "PBE", "program": "VASP 6.6.1", "values": {"magnetic order": "ferrimagnetic", "net spin moment": 0.11, "spin moment of Fe": 3.2}}, {"method": "PBE", "program": "our DFT code", "values": {"magnetic order": "ferrimagnetic", "net spin moment": 0.13, "spin moment of Fe": 3.2}, "vCPU_hours": 5.2, "longest_run": "Our DFT code, PBE relaxation (28 atoms, 150 k-points, spin-polarised, 7 steps): 4.1 min on 16 vCPUs (Intel Xeon)"}, {"method": "PBEsol", "program": "our DFT code", "values": {"magnetic order": "ferrimagnetic", "net spin moment": 0.27, "spin moment of Fe": 3.05}, "vCPU_hours": 2.6, "longest_run": "Our DFT code, PBEsol relaxation (28 atoms, 150 k-points, spin-polarised, 7 steps): 3.1 min on 16 vCPUs (Intel Xeon)"}, {"method": "PBEsol", "program": "VASP 6.6.1", "values": {"magnetic order": "ferrimagnetic", "net spin moment": 0.27, "spin moment of Fe": 3.05}}, {"method": "revPBE", "program": "our DFT code", "values": {"magnetic order": "ferrimagnetic", "net spin moment": 0.04, "spin moment of Fe": 3.29}, "vCPU_hours": 4.0, "longest_run": "Our DFT code, revPBE single point (28 atoms, 64 k-points, spin-polarised, light settings): 3.2 min on 4 vCPUs (Intel Xeon)"}, {"method": "RPBE", "program": "our DFT code", "values": {"magnetic order": "ferrimagnetic", "net spin moment": 0.0, "spin moment of Fe": 3.31}, "vCPU_hours": 3.0, "longest_run": "Our DFT code, RPBE relaxation (14 atoms, 245 k-points, spin-polarised, 7 steps): 2.1 min on 16 vCPUs (Intel Xeon)"}], "GGAs with dispersion forces": [{"method": "BEEF-vdW", "program": "VASP 6.6.1", "values": {"magnetic order": "ferrimagnetic", "net spin moment": 0.04, "spin moment of Fe": 3.34}}, {"method": "optB86b-vdW", "program": "VASP 6.6.1", "values": {"magnetic order": "ferrimagnetic", "net spin moment": 0.18, "spin moment of Fe": 3.15}}, {"method": "optB88-vdW", "program": "VASP 6.6.1", "values": {"magnetic order": "ferrimagnetic", "net spin moment": 0.15, "spin moment of Fe": 3.17}}, {"method": "PBE+D3", "program": "our DFT code", "caution": "Some of these results are doubtful; see the notes after them.", "values": {"magnetic order": "ferrimagnetic", "net spin moment": 0.18, "spin moment of Fe": 3.15}, "vCPU_hours": 4.2, "longest_run": "Our DFT code, PBE+D3 single point (28 atoms, 64 k-points, spin-polarised, light settings): 4.5 min on 4 vCPUs (Intel Xeon)", "notes_on_the_results": {"notes": ["D3's coefficients change steeply with this crystal's size, which may have given it a false cell, energy, modulus or magnetic order."]}}, {"method": "rev-vdW-DF2", "program": "VASP 6.6.1", "values": {"magnetic order": "ferrimagnetic", "net spin moment": 0.19, "spin moment of Fe": 3.14}}, {"method": "revPBE+D3", "program": "our DFT code", "caution": "Some of these results are doubtful; see the notes after them.", "values": {"magnetic order": "ferrimagnetic", "net spin moment": 0.14, "spin moment of Fe": 3.19}, "vCPU_hours": 4.9, "longest_run": "Our DFT code, revPBE+D3 relaxation (28 atoms, 150 k-points, spin-polarised, 8 steps): 4.0 min on 16 vCPUs (Intel Xeon)", "notes_on_the_results": {"notes": ["D3's coefficients change steeply with this crystal's size, which may have given it a false cell, energy, modulus or magnetic order."]}}, {"method": "rVV10", "program": "VASP 6.6.1", "values": {"magnetic order": "ferrimagnetic", "net spin moment": 0.15, "spin moment of Fe": 3.15}}, {"method": "vdW-DF-cx", "program": "VASP 6.6.1", "values": {"magnetic order": "ferrimagnetic", "net spin moment": 0.21, "spin moment of Fe": 3.12}}, {"method": "vdW-DF2", "program": "VASP 6.6.1", "values": {"magnetic order": "ferrimagnetic", "net spin moment": 0.01, "spin moment of Fe": 3.25}}, {"method": "vdW-DF3-opt2", "program": "VASP 6.6.1", "values": {"magnetic order": "ferrimagnetic", "net spin moment": 0.21, "spin moment of Fe": 3.12}}], "meta-GGAs": [{"method": "LAK", "program": "VASP 6.6.1", "qualified_as": {"magnetic order": "undecided"}, "values": {"magnetic order": "ferrimagnetic", "net spin moment": 0.49, "spin moment of Fe": 3.6}}, {"method": "r²SCAN", "program": "VASP 6.6.1", "qualified_as": {"magnetic order": "undecided"}, "notes": ["In our tests r²SCAN made most magnetic metals' net moments too large, a few by over half. A weak moment can be several times too large, and even a large one may not be real."], "values": {"magnetic order": "ferrimagnetic", "net spin moment": 0.59, "spin moment of Fe": 3.57}}, {"method": "r²SCAN", "program": "ABINIT 10.8.3", "qualified_as": {"magnetic order": "undecided"}, "notes": ["In our tests r²SCAN made most magnetic metals' net moments too large, a few by over half. A weak moment can be several times too large, and even a large one may not be real."], "caution": "Some of these results are doubtful; see the notes after them.", "values": {"magnetic order": "ferrimagnetic", "net spin moment": 0.61, "spin moment of Fe": 3.57}, "notes_on_the_results": {"notes": ["The order that is lowest in the list has no final run to set against this one, so the pattern of the opposed spins is in doubt."]}}], "functionals with a Hubbard U": [{"method": "PBE+U", "program": "our DFT code", "values": {"magnetic order": "ferrimagnetic", "net spin moment": 0.0, "spin moment of Fe": 3.4}, "vCPU_hours": 5.1, "longest_run": "Our DFT code, PBE+U relaxation (28 atoms, 30 k-points, spin-polarised, 6 steps): 7.4 min on 16 vCPUs (Intel Xeon)"}, {"method": "r²SCAN+U", "program": "our DFT code", "values": {"magnetic order": "ferrimagnetic", "net spin moment": 0.0, "spin moment of Fe": 3.41}, "vCPU_hours": 204, "longest_run": "Our DFT code, r²SCAN+U relaxation (28 atoms, 75 k-points, spin-polarised, 26 steps): 2.1 h on 16 vCPUs (AMD EPYC)", "notes_on_the_results": {"notes": ["Its relaxed structure has space group Pnma."]}}], "hybrid functionals": [{"method": "B3LYP", "program": "our DFT code", "values": {"magnetic order": "ferrimagnetic", "net spin moment": 0.0, "spin moment of Fe": 3.42}, "vCPU_hours": 189, "longest_run": "Our DFT code, B3LYP relaxation (28 atoms, 54 k-points, spin-polarised, 10 steps): 1.7 h on 32 vCPUs (AMD EPYC)"}, {"method": "HSE06", "program": "our DFT code", "values": {"magnetic order": "ferrimagnetic", "net spin moment": 0.0, "spin moment of Fe": 3.44}, "vCPU_hours": 156, "longest_run": "Our DFT code, HSE06 relaxation (28 atoms, 54 k-points, spin-polarised, 7 steps): 80 min on 32 vCPUs (AMD EPYC)"}, {"method": "HSE06+D3", "program": "our DFT code", "caution": "Some of these results are doubtful; see the notes after them.", "values": {"magnetic order": "ferrimagnetic", "net spin moment": 0.0, "spin moment of Fe": 3.43}, "vCPU_hours": 154, "longest_run": "Our DFT code, HSE06+D3 relaxation (28 atoms, 54 k-points, spin-polarised, 7 steps): 74 min on 32 vCPUs (AMD EPYC)", "notes_on_the_results": {"notes": ["D3's coefficients change steeply with this crystal's size, which may have given it a false cell, energy, modulus or magnetic order."]}}, {"method": "HSEsol", "program": "our DFT code", "values": {"magnetic order": "ferrimagnetic", "net spin moment": 0.0, "spin moment of Fe": 3.42}, "vCPU_hours": 165, "longest_run": "Our DFT code, HSEsol relaxation (14 atoms, 4×4×4 k-mesh, spin-polarised, 8 steps): 88 min on 16 vCPUs (Intel Xeon)"}, {"method": "PBE0", "program": "our DFT code", "values": {"magnetic order": "ferrimagnetic", "net spin moment": 0.0, "spin moment of Fe": 3.44}, "vCPU_hours": 196, "longest_run": "Our DFT code, PBE0 relaxation (28 atoms, 54 k-points, spin-polarised, 8 steps): 97 min on 32 vCPUs (AMD EPYC)"}, {"method": "r²SCAN0", "program": "our DFT code", "values": {"magnetic order": "ferrimagnetic", "net spin moment": 0.0, "spin moment of Fe": 3.48}, "vCPU_hours": 169, "longest_run": "Our DFT code, r²SCAN0 relaxation (28 atoms, 54 k-points, spin-polarised, 8 steps): 82 min on 32 vCPUs (AMD EPYC)"}, {"method": "r²SCANh", "program": "our DFT code", "values": {"magnetic order": "ferrimagnetic", "net spin moment": 0.0, "spin moment of Fe": 3.44}, "vCPU_hours": 160, "longest_run": "Our DFT code, r²SCANh relaxation (28 atoms, 54 k-points, spin-polarised, 7 steps): 71 min on 32 vCPUs (AMD EPYC)"}]}, "without_a_value": [{"methods": ["SCAN in VASP"], "why": "Our set-up doesn't run it."}, {"methods": ["revTPSS in VASP"], "why": "It gave no result. The electrons did not reach self-consistency."}, {"methods": ["r²SCAN-L in VASP"], "why": "Our set-up doesn't run it."}, {"methods": ["OFR2 in VASP"], "why": "Our set-up doesn't run it."}]}